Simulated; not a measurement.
{"formula": "La3Mg2Pd4", "space_group": "C2/m", "property": "relaxed structure and formation energy", "method": {"name": "r²SCAN", "program": "dft", "known_error": "On alloys and other crystals with few anions or none in our tests, it missed measured formation enthalpies by 0.05 eV per atom and volumes by 1.5% on average. Its competing phases and elements may have used any of our builds. Put on one zero, their energies agreed within 0.13 meV per atom in nine of ten, but about one magnetic run in fifty ended in another state."}, "notes": ["A learned potential took the relaxation's first steps, and DFT finished it. No distortion of lower symmetry was looked for, except any that an order of spins or orbitals brings, so the crystal may be unstable against one.", "The hull is built from a list of measured and predicted phases of these elements, in the same method. Most of those were relaxed by a learned potential and then loosely by DFT, which in a few left the potential's cell as it was.", "In our tests the cohesive energies of 22 transition metals missed by 0.4 eV per atom on average, and a compound carries its elements' errors in proportion.", "The states at the Fermi level are averaged over about 0.1 eV.", "A label such as La1 counts that element's sites, in the structure's order.", "The formation energy is relative to double hcp La, hcp Mg and fcc Pd (ferromagnetic in r²SCAN, unlike the real metal; the moments lower that metal by about 10 meV per Pd atom)."], "values": {"formation_energy_eV_per_atom": -0.721, "energy_above_hull_meV_per_atom": 35, "cohesive_energy_eV_per_atom": 4.23, "band_gap_eV": 0.0, "states_at_fermi_level_per_eV_per_atom": 0.63, "unenhanced_sommerfeld_coefficient_mJ_per_K2_per_mol_of_atoms": 1.49, "density_g_per_cm3": 6.96, "volume_Å3_per_atom": 23.61, "magnetic_order": "none", "dimensions_of_bonding": 3, "is_polar": false, "nearest_neighbours_Å": {"Mg–Pd": 2.68, "La–Pd": 2.99}, "neighbours": {"La1": "6 Pd (4 at 3.11 and 2 at 3.50 Å) and 4 Mg at 3.63 Å", "La2": "7 Pd at 2.99 to 3.22 Å, 4 Mg (2 at 3.41, 1 at 3.56 and 1 at 3.58 Å) and 1 La at 3.69 Å", "Mg": "4 Pd (2 at 2.68, 1 at 2.76 and 1 at 2.81 Å), 2 Mg at 3.24 Å and 6 La at 3.41 to 3.63 Å", "Pd1": "3 Mg (2 at 2.68 and 1 at 2.81 Å), 1 Pd at 2.85 Å and 5 La (2 at 3.08, 2 at 3.22 and 1 at 3.50 Å)", "Pd2": "1 Mg at 2.76 Å, 2 Pd at 2.98 Å and 5 La (2 at 2.99, 1 at 3.01 and 2 at 3.11 Å)"}, "lowest_mixture_of_other_formulas": [{"formula": "La2MgPd2", "space_group": "P4/mbm", "share_of_atoms": 0.556, "formation_energy_eV_per_atom": -0.737, "structure_is_by_analogy": true}, {"formula": "LaPd", "space_group": "Cmcm", "share_of_atoms": 0.222, "formation_energy_eV_per_atom": -0.844, "structure_is_from": "the Materials Project"}, {"formula": "MgPd", "space_group": "Pm-3m", "share_of_atoms": 0.222, "formation_energy_eV_per_atom": -0.717, "structure_is_from": "the Materials Project"}], "energy_above_that_mixture_meV_per_atom": 35}, "structure": {"cell": {"a": 12.352, "b": 4.237, "c": 9.174, "beta": 117.71}, "sites": [["La", "2a", 0, 0, 0], ["La", "4i", 0.3688, 0, 0.2918], ["Mg", "4i", 0.3228, 0, 0.6467], ["Pd", "4i", 0.0732, 0, 0.4171], ["Pd", "4i", 0.297, 0, 0.93]], "relaxed_in": "r²SCAN", "before_relaxation": {"source": "a calculated one from the Alexandria database", "space_group": "C2/m", "cell": {"a": 12.298, "b": 4.286, "c": 9.171, "beta": 117.6}, "sites": [["La", "2a", 0, 0, 0], ["La", "4i", 0.3675, 0, 0.2934], ["Mg", "4i", 0.3244, 0, 0.6495], ["Pd", "4i", 0.0731, 0, 0.4156], ["Pd", "4i", 0.2971, 0, 0.9312]]}}, "notes_on_the_results": {"notes": ["Another structure of this formula, one from Alexandria in space group C2/m too but with its atoms arranged differently, lies 7 meV per atom above the crystal.", "No lower state came from starting with parallel or opposed spins."]}, "run_times": {"relaxation_and_ground_state": ["The learned potential PET-MAD, first guess at the structure, which DFT may not use (9 atoms): 15 s on 4 vCPUs (AMD EPYC).", "r²SCAN single point, 8 runs (9 atoms): from 18 s (192 k-points, light settings) to 41 s (144 k-points, spin-polarised, light settings) on 4 vCPUs (Intel Xeon), summing to 4.1 min.", "r²SCAN single point, 5 runs: from 18 s (18 atoms, 96 k-points, spin-polarised, light settings) to 42 s (18 atoms, 72 k-points, spin-polarised, light settings) on 16 vCPUs (Intel Xeon), summing to 2.3 min.", "r²SCAN relaxation (9 atoms, 200 k-points, 5 steps): 20 s on 16 vCPUs (Intel Xeon).", "r²SCAN single point with band energies (9 atoms, 240 k-points, bands at 264 k-points): 24 s on 16 vCPUs (Intel Xeon).", "Together these used 66 vCPU-minutes."]}}